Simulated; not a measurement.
{"formula": "Zn2SnGeP4", "space_group": "I-4", "property": "quasiparticle band gap", "method": {"name": "G₀W₀ from r²SCAN, without phonons or spin–orbit coupling, but for the values that name the coupling", "program": "dft", "known_error": "In our tests on 16 semiconductors with heavy atoms, none an oxide, G₀W₀ from r²SCAN missed the measured band gap by 0.2 eV on average without spin–orbit coupling, and by 0.13 with it."}, "notes": ["For the gap with spin–orbit coupling, each band edge is moved as the coupling moves it in r²SCAN.", "The DFT code gives the quasiparticle levels, and our own scripts extrapolate them in plane waves and k-points and interpolate them onto a denser mesh of k-points.", "Coordinates of k are in the reciprocal axes of the conventional cell."], "values": {"band_gap_eV": 1.94, "gap_type": "indirect", "valence_top_at": "Γ", "conduction_bottom_at": "zone-boundary point k = (0.5, 0.5, 0)", "least_direct_gap_eV": 2.01, "least_direct_gap_at": "Γ", "numerical_error_eV": 0.06, "quasiparticle_weight_at_valence_top": 0.77, "quasiparticle_weight_at_conduction_bottom": 0.78, "gap_between_the_same_states_in_r²SCAN_eV": 1.41, "gap_between_the_same_states_with_bare_exchange_eV": 6.8, "band_gap_with_spin_orbit_eV": 1.91, "least_direct_gap_with_spin_orbit_eV": 1.98}, "structure": {"cell": {"a": 5.548, "c": 11.036}, "sites": [["Zn", "2a", 0, 0, 0], ["Zn", "2c", 0, 0.5, 0.25], ["Sn", "2b", 0, 0, 0.5], ["Ge", "2d", 0, 0.5, 0.75], ["P", "8g", 0.2349, 0.2417, 0.8694]], "relaxed_in": "r²SCAN", "starting_structure": "a calculated one from the Open Quantum Materials Database"}, "ground_state": {"method": "r²SCAN", "program": "dft", "energy_above_hull_meV_per_atom": 7, "band_gap_eV": 1.4, "band_gap_with_spin_orbit_eV": 1.38, "magnetic_order": "none"}, "notes_on_the_results": {"notes": ["On 108 k-points, with the screening and the empty bands cut off at 100 eV, G₀W₀'s gap is an unconverged 1.94 eV. Extrapolating the mesh, from 32 and 108 points, changes that by +0.02 eV. Extrapolating the basis, by runs with harder PAW files and cutoffs of up to 260 eV on a coarser mesh, and by a remainder that is fitted to higher cutoffs in small cells, changes it by −0.02 eV. The numerical error is about ±0.06 eV, mostly from the basis."]}, "run_times": {"this_property": ["G₀W₀@r²SCAN quasiparticle energies with their ground state, 5 runs (8 atoms): from 6 s (4 k-points, 422 bands, 100 eV screening cutoff) to 63 s (4 k-points, 1,665 bands, 260 eV screening cutoff) on 4 vCPUs (AMD EPYC), summing to 2.0 min.", "G₀W₀@r²SCAN quasiparticle energies with their ground state (8 atoms, 108 k-points, 422 bands, 100 eV screening cutoff): 44 s on 16 vCPUs (AMD EPYC).", "r²SCAN single point with band energies (8 atoms, 4×4×4 k-mesh, bands at 23 k-points): 6 s on 4 vCPUs (AMD EPYC).", "r²SCAN+SOC single point with band energies (8 atoms, 4×4×4 k-mesh, with a search for the band edges over many further k-points): 9 s on 16 vCPUs (AMD EPYC).", "Together these used 23 vCPU-minutes."]}}